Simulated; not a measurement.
{"formula": "CaBi2O4", "space_group": "R-3m", "property": "relaxed structure and formation energy", "method": {"name": "r²SCAN+rVV10", "program": "dft", "known_error": "On layered crystals in our tests, it missed measured formation enthalpies by 0.08 eV per atom and volumes by 1.9% on average. Its competing phases and elements may have used any of our builds. Put on one zero, their energies agreed within 0.13 meV per atom in nine of ten, but about one magnetic run in fifty ended in another state."}, "notes": ["A learned potential took the relaxation's first steps, and DFT finished it. No distortion of lower symmetry was looked for, except any that an order of spins or orbitals brings, so the crystal may be unstable against one.", "The values with spin–orbit coupling rest on a further run, with no atom moved. All the others leave it out. In our tests on four compounds of Pb, formation energies lay 0.12 eV per atom below measured enthalpies on average without the coupling, and 0.03 below with it.", "The hull is built from a list of measured and predicted phases of these elements, in the same method. Most of those were relaxed by a learned potential and then loosely by DFT, which in a few left the potential's cell as it was.", "Without spin–orbit coupling, which lowers free atoms of Tl, Pb, Bi and Po, the cohesive energy is too high.", "A label such as O1 counts that element's sites, in the structure's order.", "The formation energy is relative to fcc Ca, rhombohedral Bi and O₂ molecules.", "Without spin–orbit coupling, a wide gap in r²SCAN+rVV10 of an oxide of Bi is typically within about 10% of the measured edge of absorption."], "caution": "Some of these results are doubtful; see the notes after them.", "values": {"formation_energy_eV_per_atom": -1.824, "energy_above_hull_meV_per_atom": 99, "cohesive_energy_eV_per_atom": 4.5, "band_gap_eV": 2.55, "gap_is_direct": false, "least_direct_gap_eV": 2.69, "density_g_per_cm3": 6.82, "volume_Å3_per_atom": 18.15, "magnetic_order": "none", "formation_energy_with_spin_orbit_eV_per_atom": -1.72, "band_gap_with_spin_orbit_eV": 2.51, "least_direct_gap_with_spin_orbit_eV": 2.71, "dimensions_of_bonding": 2, "is_polar": false, "nearest_neighbours_Å": {"Bi–O": 2.0, "Ca–O": 2.46}, "neighbours": {"Ca": "8 O (6 at 2.46 and 2 at 2.86 Å) [CaO₈ cube]", "Bi": "4 O (1 at 2.00 and 3 at 2.26 Å) [BiO₄, with angles of 87 and 120°]", "O1": "3 Bi at 2.26 Å and 1 Ca at 2.86 Å", "O2": "1 Bi at 2.00 Å and 3 Ca at 2.46 Å"}, "shortest_distances_of_other_pairs_Å": {"Ca–Bi": 3.73, "Ca–Ca": 3.91, "Bi–Bi": 3.91}, "lowest_mixture_of_other_formulas": [{"formula": "Ca4Bi6O13", "space_group": "Amm2", "share_of_atoms": 0.821, "formation_energy_eV_per_atom": -2.044, "structure_is_from": "the Materials Project"}, {"formula": "Bi2O3", "space_group": "P2_1/c", "share_of_atoms": 0.179, "formation_energy_eV_per_atom": -1.346, "structure_is_from": "the Materials Project"}], "energy_above_that_mixture_meV_per_atom": 95}, "structure": {"cell": {"a": 3.912, "c": 28.759}, "sites": [["Ca", "3a", 0, 0, 0], ["Bi", "6c", 0, 0, 0.2301], ["O", "6c", 0, 0, 0.0994], ["O", "6c", 0, 0, 0.2997]], "relaxed_in": "r²SCAN+rVV10", "before_relaxation": {"source": "a calculated one from the Alexandria database", "space_group": "R-3m", "cell": {"a": 3.962, "c": 30.384}, "sites": [["Ca", "3a", 0, 0, 0], ["Bi", "6c", 0, 0, 0.2324], ["O", "6c", 0, 0, 0.1022], ["O", "6c", 0, 0, 0.3001]]}}, "notes_on_the_results": {"notes": ["In a separate calculation of its elastic constants at 0 K, a strain lowered the structure's energy, so it came out mechanically unstable. These values are for it undistorted.", "Through its 8 O, Ca shares edges with 6 Ca and 6 Bi. Through its 4 O, Bi shares edges with 3 Ca, and corners with 6 Bi (Bi–O–Bi 120°).", "The strongest bonds, judged by their lengths, form layers, and the shortest contact between those is Bi–O at 3.76 Å.", "The crystal lies 99 meV per atom above another structure of this formula, one from the Materials Project in space group C2/c. That structure has a formation energy of −1.923 eV per atom and 17.1 Å³ per atom, and is listed with 56 atoms in its primitive cell. On its own mesh of k-points, that structure's gap is 2.9 eV in r²SCAN+rVV10. The Materials Project or the COD lists a sample in that space group.", "No moments survive from a start with parallel spins.", "The band gap is indirect, from a point near k = (0.29, 0.33, 1.33) to the zone-boundary point k = (0.5, 0, 0.5). The least direct gap lies at the zone-boundary point k = (0.5, 0, 0.5). Here k is in the reciprocal axes of the conventional cell."]}, "run_times": {"relaxation_and_ground_state": ["The learned potential PET-MAD, first guess at the structure, which DFT may not use (7 atoms): 16 s on 4 vCPUs (Intel Xeon).", "r²SCAN+rVV10 single point, 2 runs (7 atoms): 5 s (64 k-points) and 7 s (100 k-points, spin-polarised) on 4 vCPUs (AMD EPYC).", "r²SCAN+rVV10 relaxation (7 atoms, 100 k-points, 8 steps): 9 s on 4 vCPUs (AMD EPYC).", "r²SCAN+rVV10 relaxation (7 atoms, 432 k-points, 2 steps): 8 s on 16 vCPUs (AMD EPYC).", "r²SCAN+rVV10 single point with band energies, 2 runs (7 atoms, 100 k-points): 8 s (bands at 62 k-points) and 8 s (bands at 24 k-points) on 4 vCPUs (AMD EPYC).", "r²SCAN+rVV10+SOC single point with band energies (7 atoms, 64 k-points, bands at 10 k-points): 10 s on 4 vCPUs (AMD EPYC).", "Together these used 6.3 vCPU-minutes."]}}